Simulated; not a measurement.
{"formula": "Sr5BiNi2O10", "space_group": "I4/mmm", "property": "magnetic moments under pressure", "method": {"name": "r²SCAN+U (U = 2.4 eV on Ni), from cells of slightly less and more volume with the shape and atoms relaxed, at 0 K", "program": "dft", "known_error": "In our tests of r²SCAN on three strongly magnetic metals, the net moment's fall with pressure was within 12% of the measured one in two of them, but three times too small in YFe₂, and in 29 crystals whose d ln m/d ln V was 1 or more, another meta-GGA found no magnetic order in half, and typically differed by a factor of two in the rest."}, "notes": ["The values leave out spin–orbit coupling.", "The remaining notes are on the crystal's structure and ground state.", "r²SCAN+U can choose the wrong magnetic order, or give one to a crystal that really has none."], "caution": "The crystal's structure or ground state is in some doubt; see the notes after the results.", "structure": {"cell": {"a": 5.312, "c": 17.667}, "sites": [["Sr", "2a", 0, 0, 0], ["Sr", "8g", 0, 0.5, 0.151], ["Bi", "2b", 0, 0, 0.5], ["Ni", "4e", 0, 0, 0.2463], ["O", "4c", 0, 0.5, 0], ["O", "4e", 0, 0, 0.1353], ["O", "4e", 0, 0, 0.3751], ["O", "8f", 0.25, 0.25, 0.25]], "relaxed_in": "r²SCAN+U (U = 2.4 eV on Ni)", "starting_structure": "a calculated one from the Materials Project"}, "values": {"log_moment_slope_with_log_volume": 3.42, "hydrostatic_bulk_modulus_GPa": 103}, "ground_state": {"method": "r²SCAN+U", "program": "dft", "energy_above_hull_meV_per_atom": 67, "magnetic_order": "ferromagnetic"}, "notes_on_the_results": {"notes": ["With 2% less and more volume (steps of 0.02 in ln V), and the shape and atoms relaxed, in the same magnetic order, the pressure changes by +2.21 and −1.93 GPa, which is a bulk modulus of 103 GPa. Each 1% of volume changes a by 0.19% and c by 0.62%.", "The integral of the spin density's size, which is 0.20 μB per atom, changes by −7.65% when squeezed and by +6.03% when stretched, so d ln m/d ln V is 3.42. The net moment changes by −0.006 and +0.010 μB per formula unit.", "The remaining notes are on the crystal's structure and ground state.", "The crystal comes out as a metal with its U, which suits insulators: a U favours moments, and an order of charges or orbitals that would open a gap can be missed."]}, "run_times": {"this_property": ["r²SCAN+U relaxation in a fixed cell, 7 runs (18 atoms, 392 k-points, spin-polarised): from 36 s (5 steps) to 57 s (6 steps) on 16 vCPUs (AMD EPYC), summing to 4.9 min."]}}